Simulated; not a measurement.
{"formula": "GeSeS", "space_group": "P2_1/c", "property": "Bader charges", "method": {"name": "r²SCAN+rVV10, with Bader's analysis of the density", "program": "our DFT code", "known_error": "In our tests on over 100 crystals, our DFT code's and VASP's mean charges of an element differed by 0.01 e in the median, and by about 0.3 e at most, in perchlorates, where our DFT code's match a calculation with all the electrons."}, "notes": ["A Bader charge is not an oxidation state: in a salt it's usually smaller, and in an alloy it also counts how the atoms share the space.", "Our own script averages the atoms' charges, and gives any maximum of the density on a bond between two like atoms of a non-metal or metalloid to those atoms.", "The remaining notes are on the crystal's structure and ground state.", "The gap in r²SCAN+rVV10 is typically 20 to 30% too narrow, by our tests."], "structure": {"cell": {"a": 6.208, "b": 8.434, "c": 5.989, "beta": 99.86}, "sites": [["Ge", "4e", 0.1269, 0.1388, 0.1275], ["Se", "4e", 0.2529, 0.6076, 0.5072], ["S", "4e", 0.2533, 0.1385, 0.4985]], "relaxed_in": "r²SCAN+rVV10", "starting_structure": "a calculated one, made by putting other elements into a structure from the Materials Project or the Crystallography Open Database and relaxing it with the learned potential PET-OMat"}, "values": {"mean_charges_e": {"Ge": 1.22, "Se": -0.5, "S": -0.72}, "mean_basin_volumes_Å3": {"Ge": 14.1, "Se": 33.1, "S": 30.0}}, "ground_state": {"method": "r²SCAN+rVV10", "program": "our DFT code", "energy_above_hull_meV_per_atom": 7, "magnetic_order": "none"}, "run_times": {"this_property": ["Our DFT code, r²SCAN+rVV10 single point with Bader charges (12 atoms, 126 k-points): 16 s on 16 vCPUs (Intel Xeon)."]}}